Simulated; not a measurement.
{"formula": "Cs2UHfS6", "space_group": "R-3m", "property": "orbital make-up of the electronic states", "method": {"name": "r²SCAN+rVV10, with Löwdin's projections of the states", "program": "our DFT code", "known_error": "In our tests on 61 crystals, our DFT code and VASP agreed within 0.05 eV on a centre and 1 point on a share nine times in ten, but another choice of orbitals often changes a share by 10 to 60% of itself, and typically moves a centre by 0.1 eV, or by 0.3 for an early metal's d and 0.7 for a metal's p."}, "notes": ["Our DFT code projects the states on free atoms' orbitals, made orthogonal by Löwdin's method, and our own script averages over energy, so counts and shares are approximate.", "A shell's centre is the mean energy of the middle 80% of its filled states, over all its element's atoms, and its marks are the means around their 10% and 90% points. Its count includes its share of the bonds, so a formally empty shell has one too.", "Energies are from the valence-band top, and states are counted down to −12 eV, or −17 for Cs 5p, U 6d, Hf 5d and S 3p. A shell may have gaps between its marks, so its centre is a mean and needn't be a level. Weight in a distant band can pull a mark far out, and the centre too.", "In reality the 5f states of U are much changed by spin–orbit coupling and by correlation, which are left out, so their figures are only a rough guide.", "The shares of the highest filled and the lowest empty state are means over any states that are degenerate with them. Those within 0.3 eV can differ, since a flatter band nearby can outweigh that state.", "The rest of the states lies in shells that aren't named, such as most elements' outer s, or in no orbital, as between the atoms. Most metals' empty p shells aren't projected on, so their neighbours' counts and shares take in part of that weight.", "The empty d shell of Cs isn't projected on, so the other atoms' shares take in part of that weight.", "The d shell of U is wide enough to take in part of the neighbours' states, so its weight in the filled states can be too high.", "These states are calculated without spin–orbit coupling, which would split Cs 5p and Hf 5d.", "The remaining notes are on the crystal's structure and ground state.", "The ground state's two gaps alone don't show whether spin–orbit coupling has inverted the bands.", "With spin–orbit coupling a gap in r²SCAN+rVV10 is usually too narrow, unless the bands are inverted, so it needn't be nearer the real one than the gap without."], "caution": "The crystal's structure or ground state is in some doubt; see the notes after the results.", "structure": {"cell": {"a": 7.325, "c": 36.439}, "sites": [["Cs", "6c", 0, 0, 0.1271], ["Cs", "6c", 0, 0, 0.2884], ["U", "3a", 0, 0, 0], ["U", "3b", 0, 0, 0.5], ["Hf", "6c", 0, 0, 0.409], ["S", "18h", 0.1539, 0.8461, 0.455], ["S", "18h", 0.1643, 0.8357, 0.0401]], "relaxed_in": "r²SCAN+rVV10", "starting_structure": "a calculated one from the Alexandria database"}, "values": {"filled_shells": {"Cs 5p": {"electrons_per_atom": 6.0, "centre_eV": -7.49, "lower_mark_eV": -7.6, "upper_mark_eV": -7.1}, "U 6d": {"electrons_per_atom": 2.9, "centre_eV": null, "lower_mark_eV": null, "upper_mark_eV": -2.1}, "U 5f": {"electrons_per_atom": 2.8, "centre_eV": -1.67, "lower_mark_eV": -2.9, "upper_mark_eV": -1.0}, "Hf 5d": {"electrons_per_atom": 2.6, "centre_eV": null, "lower_mark_eV": null, "upper_mark_eV": -1.8}, "S 3p": {"electrons_per_atom": 4.5, "centre_eV": -2.16, "lower_mark_eV": -3.8, "upper_mark_eV": -0.8}}, "shares_within_0.3_eV_of_the_valence_band_top_percent": {"S 3p": 96, "U 5f": 3, "the rest": 1}, "shares_within_0.3_eV_of_the_conduction_band_bottom_percent": {"U 5f": 86, "S 3p": 7, "Hf 5d": 5, "the rest": 1}, "shares_of_the_highest_filled_state_percent": {"S 3p": 100}, "shares_of_the_lowest_empty_state_percent": {"U 5f": 99}}, "ground_state": {"method": "r²SCAN+rVV10", "program": "our DFT code", "energy_above_hull_meV_per_atom": 12, "magnetic_order": "none"}, "notes_on_the_results": {"notes": ["Part of U 6d lies far down, among the s bands, which pull its lower mark down to −12.2 eV, and can pull its centre too, which comes out at −4.96 eV, so neither is given as a value.", "Part of Hf 5d lies far down, among the s bands, which pull its lower mark down to −11.5 eV, and can pull its centre too, which comes out at −3.78 eV, so neither is given as a value.", "The highest energy at which Cs 5p holds most of the states is −7.36 eV, and the next band begins 2.50 eV above that.", "The remaining notes are on the crystal's structure and ground state.", "In r²SCAN+rVV10, a gap as narrow as this crystal's is often half the real one, or less."]}, "run_times": {"this_property": ["Our DFT code, r²SCAN+rVV10 single point with density of states (20 atoms, 5×5×5 k-mesh, 9×9×9 k-mesh for the density of states): 44 s on 16 vCPUs (AMD EPYC)."]}}